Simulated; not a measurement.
{"material": "amorphous SiO₂/largely crystalline HfO₂ with an oxide layer of 75% Na and 25% Ga", "family": "dipole layers between amorphous silica and largely crystalline hafnia", "design": {"dopant": "Ga", "codopant": "Na", "share": 75}, "added_cations_1e14_per_cm2": {"Ga": 1.81, "Na": 5.44}, "method": "Learned potentials made this structure. NEP89 quenched the two films, and PET-MAD relaxed them, and then, with every mass set to 25 u, melted the middle of the stack at 5000 K, held it at 3200 K for 4.5 ps, cooled it to 1400 K in 9 ps and then to 100 K, and relaxed it. r²SCAN at 500 eV (PAW, Γ point, dipole correction) then relaxed it for up to 12 steps, towards 0.12 eV/Å. Atoms tagged 0 stayed where the potentials put them, and those tagged 2 moved as one body. The undoped stacks' and crystalline oxides' values were calculated beforehand in the DFT code, with the same PAW files. A threshold shift is the vacuum step of a blank, which is the same stack with a layer of HfO₂, less this stack's.", "check_against_measurements": "This method missed its check: for six elements, differences between mean shifts were 0.32 V off, where 0.25 was allowed and predicting no change gives 0.44. That supports a large change's direction, and not its size. The other quantities are unchecked. No measured shift was compared for Ga. No measured shift was compared for Na.", "limits": "There is no silicon channel, gate metal or fixed charge, and the layer was put at the interface by hand. The potentials have no explicit long-range electrostatics. PET-MAD's energies favour large dipoles more than r²SCAN's do, so it probably exaggerates differences between layers. The slab's free faces can set its gap. The melt's height is fixed by an assumed volume for each oxide, which the added thickness mostly repeats.", "note": "This is one small glass. Its step scatters from glass to glass by 0.6 to 1.2 V, depending on the layer, so only the mean of many is a prediction. A state's shares are as the DFT code divides it among the atoms, and another division would give other shares.", "zero_of_the_shifts": "The blank only adds HfO₂ to HfO₂, which should shift nothing, yet its vacuum step lies 0.26 ± 0.05 V from that of the stack with no layer, for an unknown cause. So the zero of these shifts is unsure by about that much, and those from the blank were mostly more negative than the measured ones.", "threshold_shift_of_all_cells_V": {"mean": -1.174, "standard_error": 0.081, "cells": 125, "mean_from_the_stack_with_no_layer": -0.91}, "r2SCAN": {"vacuum_step_hafnia_less_silica_eV": 1.341, "slab_gap_eV": 2.737, "highest_filled_state_shares": {"Si": 0.0, "O": 0.96, "Hf": 0.04, "Ga": 0.0, "Na": 0.0}, "lowest_empty_state_shares": {"Si": 0.26, "O": 0.66, "Hf": 0.03, "Ga": 0.0, "Na": 0.05}, "threshold_shift_V": -2.737, "largest_force_left_eV_per_angstrom": 0.107, "dopants": {"Ga": {"effective_coordination_number": 4.31, "oxygen_bond_angstrom": 1.896, "share_of_its_oxygens_on_Si": 0.0, "share_of_its_oxygens_on_Hf": 1.0}, "Na": {"effective_coordination_number": 3.97, "oxygen_bond_angstrom": 2.39, "share_of_its_oxygens_on_Si": 0.41, "share_of_its_oxygens_on_Hf": 0.89}}, "Si_O_Si_bridges": 43, "oxygens_on_one_Si": 10, "O_O_bonds": 0}, "structure_from_the_learned_potentials": {"cell_angstrom": [10.5, 10.5, 28.0], "elements": "Si O O Si O O O O O O O O O O Si O O O O Si O Si O Si O O O Si O O Si O Si Si O O O O O Si O O Si Si Si Si Si O O O O O O Si Si O O O Si Si Si Si O O O O O O Si Si O O O O Hf O O Hf Hf O O Hf O O O O O Hf Hf O O Hf Hf O O Hf O O O O O Hf O O O Hf Hf Hf O O Hf O O O Hf O O O O O O O O Hf O Hf Hf Hf Hf O O O O O O O O Hf Hf Hf Hf O O O O Ga Na Na Na O O Na O Na Ga Na O O", "tags": "10011111001101001000000010101101100110010001010000011001001111001111100122122122222111111222112121112121222112121222112211221121211122121222111111111111111111", "positions_angstrom": [[5.592, 4.942, 9.787], [6.033, 1.217, 6.289], [3.886, 8.082, 8.605], [3.538, 1.306, 11.525], [1.345, 8.206, 12.303], [1.745, 5.657, 11.358], [10.011, 0.753, 9.707], [6.567, 3.69, 10.098], [4.447, 2.524, 8.015], [1.002, 2.716, 5.252], [3.277, 2.412, 12.671], [5.163, 1.02, 11.288], [8.086, 0.843, 7.974], [1.59, 7.791, 9.795], [3.244, 1.565, 8.545], [6.092, 9.52, 7.821], [0.473, 3.028, 10.911], [9.304, 9.105, 8.023], [6.905, 5.936, 6.017], [1.547, 9.244, 5.856], [5.449, 5.414, 8.268], [9.769, 4.477, 8.484], [0.288, 3.91, 7.384], [2.596, 6.413, 5.979], [6.822, 10.03, 12.615], [10.462, 9.365, 5.576], [7.798, 10.064, 10.307], [6.982, 0.121, 6.991], [4.234, 4.835, 10.689], [6.393, 3.137, 12.789], [2.14, 1.703, 5.867], [8.124, 4.84, 11.805], [4.743, 6.135, 11.611], [4.805, 9.402, 8.792], [7.857, 9.764, 5.922], [9.093, 3.136, 9.059], [3.68, 7.34, 11.504], [8.753, 5.523, 7.794], [1.642, 5.239, 5.38], [3.375, 2.491, 14.311], [5.622, 3.816, 6.116], [9.032, 7.354, 5.96], [8.516, 5.862, 6.23], [9.674, 2.246, 10.282], [4.952, 2.414, 6.464], [1.42, 9.779, 12.754], [9.152, 8.893, 6.388], [4.192, 6.049, 5.959], [2.104, 0.169, 5.315], [2.278, 7.878, 5.274], [9.487, 4.816, 5.369], [2.946, 1.839, 10.099], [2.69, 10.479, 11.972], [5.515, 5.344, 6.632], [2.284, 7.912, 8.356], [5.373, 9.26, 10.291], [2.138, 6.531, 7.534], [2.01, 1.713, 7.503], [8.832, 10.371, 9.02], [2.087, 7.246, 11.254], [0.488, 4.642, 11.253], [7.334, 3.445, 11.55], [3.814, 0.082, 8.383], [1.738, 9.137, 7.459], [10.258, 5.255, 9.867], [10.464, 10.412, 12.343], [6.066, 6.33, 10.601], [8.965, 9.446, 14.607], [6.262, 10.301, 11.137], [0.465, 4.179, 5.794], [3.65, 2.209, 5.517], [3.601, 0.995, 14.896], [7.307, 10.161, 22.682], [2.059, 3.15, 22.699], [5.069, 8.36, 18.28], [2.06, 10.155, 22.687], [4.503, 6.647, 22.748], [1.78, 8.222, 18.639], [5.932, 3.15, 21.208], [9.747, 3.154, 22.745], [7.307, 3.158, 22.675], [0.687, 10.156, 21.215], [9.748, 6.657, 22.739], [3.691, 9.605, 17.308], [7.352, 6.439, 14.594], [7.706, 4.9, 17.448], [8.817, 7.522, 17.006], [10.039, 8.225, 15.722], [5.436, 4.789, 18.149], [2.059, 6.657, 22.698], [4.503, 3.145, 22.743], [0.689, 3.157, 21.224], [1.817, 3.547, 17.355], [8.827, 7.534, 12.234], [10.072, 4.905, 20.93], [2.426, 10.405, 16.113], [2.095, 8.403, 20.736], [3.42, 7.245, 18.317], [1.082, 8.871, 16.769], [8.181, 4.006, 14.655], [7.344, 8.405, 20.73], [8.798, 5.859, 13.402], [10.07, 8.406, 20.924], [3.601, 4.042, 17.86], [2.098, 4.908, 20.742], [8.602, 8.406, 22.312], [3.351, 1.398, 22.321], [6.874, 1.313, 18.526], [6.962, 2.042, 16.663], [7.345, 4.913, 20.726], [10.482, 1.338, 18.417], [4.502, 10.148, 22.746], [9.866, 2.576, 16.755], [9.748, 10.156, 22.738], [8.598, 1.405, 22.309], [7.342, 1.406, 20.724], [1.032, 5.139, 16.561], [5.869, 6.561, 19.025], [10.071, 1.408, 20.925], [4.816, 1.398, 20.924], [5.908, 10.141, 19.004], [10.294, 6.648, 14.559], [4.821, 4.902, 20.933], [3.351, 8.397, 22.321], [0.747, 10.078, 19.094], [6.106, 4.538, 14.339], [8.599, 4.905, 22.313], [8.761, 9.416, 12.699], [5.933, 10.151, 21.213], [0.666, 3.157, 19.012], [6.068, 3.102, 19.065], [6.072, 7.998, 16.674], [2.095, 1.41, 20.736], [4.819, 8.399, 20.93], [0.051, 4.677, 12.849], [7.309, 6.656, 22.692], [0.565, 6.846, 19.103], [0.69, 6.656, 21.221], [5.938, 6.652, 21.218], [3.354, 4.898, 22.326], [1.366, 5.274, 14.615], [2.751, 6.401, 14.388], [1.652, 1.424, 17.116], [8.681, 0.565, 18.417], [4.67, 3.277, 14.788], [8.253, 3.396, 16.458], [10.105, 2.418, 14.256], [9.605, 5.228, 18.661], [8.269, 6.699, 10.18], [2.03, 3.24, 14.9], [5.599, 5.319, 16.196], [4.606, 7.238, 15.072], [8.447, 2.215, 11.368], [8.797, 8.703, 18.987], [7.261, 6.564, 16.502], [6.044, 1.165, 14.688], [1.5, 9.804, 14.36], [5.204, 5.82, 13.096]]}, "structure_after_r2SCAN": {"cell_angstrom": [10.5, 10.5, 28.0], "elements": "Si O O Si O O O O O O O O O O Si O O O O Si O Si O Si O O O Si O O Si O Si Si O O O O O Si O O Si Si Si Si Si O O O O O O Si Si O O O Si Si Si Si O O O O O O Si Si O O O O Hf O O Hf Hf O O Hf O O O O O Hf Hf O O Hf Hf O O Hf O O O O O Hf O O O Hf Hf Hf O O Hf O O O Hf O O O O O O O O Hf O Hf Hf Hf Hf O O O O O O O O Hf Hf Hf Hf O O O O Ga Na Na Na O O Na O Na Ga Na O O", "tags": "10011111001101001000000010101101100110010001010000011001001111001111100122122122222111111222112121112121222112121222112211221121211122121222111111111111111111", "positions_angstrom": [[5.647, 4.962, 9.794], [6.033, 1.217, 6.289], [3.886, 8.082, 8.605], [3.587, 1.362, 11.484], [1.438, 8.259, 12.302], [1.794, 5.693, 11.276], [10.05, 0.775, 9.641], [6.636, 3.723, 10.076], [4.447, 2.524, 8.015], [1.002, 2.716, 5.252], [3.377, 2.492, 12.603], [5.199, 1.072, 11.187], [8.086, 0.843, 7.974], [1.601, 7.836, 9.798], [3.244, 1.565, 8.545], [6.092, 9.52, 7.821], [0.515, 3.051, 10.853], [9.304, 9.105, 8.023], [6.905, 5.936, 6.017], [1.547, 9.244, 5.856], [5.449, 5.414, 8.268], [9.769, 4.477, 8.484], [0.288, 3.91, 7.384], [2.596, 6.413, 5.979], [6.827, 10.065, 12.585], [10.462, 9.365, 5.576], [7.82, 10.1, 10.288], [6.982, 0.121, 6.991], [4.302, 4.853, 10.708], [6.487, 3.214, 12.774], [2.14, 1.703, 5.867], [8.259, 4.874, 11.721], [4.804, 6.175, 11.607], [4.805, 9.402, 8.792], [7.857, 9.764, 5.922], [9.102, 3.135, 9.041], [3.744, 7.374, 11.433], [8.753, 5.523, 7.794], [1.642, 5.239, 5.38], [3.494, 2.561, 14.243], [5.622, 3.816, 6.116], [9.032, 7.354, 5.96], [8.516, 5.862, 6.23], [9.716, 2.253, 10.263], [4.952, 2.414, 6.464], [1.456, 9.853, 12.679], [9.152, 8.893, 6.388], [4.192, 6.049, 5.959], [2.104, 0.169, 5.315], [2.278, 7.878, 5.274], [9.487, 4.816, 5.369], [2.943, 1.888, 10.076], [2.746, 10.53, 11.909], [5.515, 5.344, 6.632], [2.284, 7.912, 8.356], [5.396, 9.276, 10.281], [2.138, 6.531, 7.534], [2.01, 1.713, 7.503], [8.854, 10.386, 9.013], [2.144, 7.28, 11.25], [0.543, 4.664, 11.211], [7.424, 3.497, 11.534], [3.814, 0.082, 8.383], [1.738, 9.137, 7.459], [10.308, 5.269, 9.82], [10.507, 10.425, 12.186], [6.118, 6.363, 10.57], [9.068, 9.544, 14.504], [6.279, 10.335, 11.114], [0.465, 4.179, 5.794], [3.65, 2.209, 5.517], [3.721, 1.048, 14.782], [7.584, 10.346, 22.524], [2.336, 3.335, 22.542], [5.278, 8.528, 18.18], [2.336, 10.339, 22.53], [4.78, 6.832, 22.591], [2.044, 8.371, 18.494], [6.208, 3.335, 21.05], [10.024, 3.338, 22.588], [7.584, 3.342, 22.518], [0.963, 10.34, 21.058], [10.025, 6.842, 22.582], [3.778, 9.732, 17.258], [7.454, 6.556, 14.506], [7.85, 5.078, 17.323], [8.967, 7.67, 16.875], [10.19, 8.332, 15.591], [5.59, 4.976, 18.119], [2.336, 6.842, 22.54], [4.78, 3.33, 22.586], [0.966, 3.341, 21.067], [2.022, 3.702, 17.269], [8.911, 7.601, 12.163], [10.349, 5.089, 20.772], [2.53, 10.531, 16.045], [2.372, 8.587, 20.578], [3.675, 7.336, 18.185], [1.241, 8.955, 16.63], [8.307, 4.144, 14.563], [7.62, 8.589, 20.573], [8.898, 5.908, 13.368], [10.347, 8.591, 20.766], [3.798, 4.151, 17.795], [2.375, 5.092, 20.585], [8.878, 8.59, 22.155], [3.628, 1.582, 22.163], [7.093, 1.475, 18.395], [7.139, 2.189, 16.518], [7.622, 5.097, 20.569], [10.671, 1.506, 18.358], [4.779, 10.332, 22.588], [10.019, 2.773, 16.699], [10.025, 10.34, 22.581], [8.875, 1.59, 22.152], [7.619, 1.59, 20.566], [1.282, 5.304, 16.455], [6.158, 6.781, 18.879], [10.348, 1.593, 20.768], [5.092, 1.583, 20.767], [6.115, 10.324, 18.841], [10.402, 6.708, 14.476], [5.098, 5.086, 20.776], [3.628, 8.582, 22.164], [0.99, 10.251, 18.925], [6.2, 4.635, 14.346], [8.876, 5.089, 22.155], [8.787, 9.469, 12.62], [6.21, 10.336, 21.056], [0.89, 3.342, 18.892], [6.313, 3.285, 18.916], [6.209, 8.186, 16.524], [2.372, 1.594, 20.578], [5.096, 8.583, 20.773], [0.15, 4.702, 12.801], [7.585, 6.841, 22.534], [0.795, 7.03, 18.936], [0.966, 6.84, 21.064], [6.214, 6.836, 21.061], [3.631, 5.083, 22.168], [1.488, 5.344, 14.507], [2.853, 6.461, 14.134], [1.79, 1.583, 16.987], [8.89, 0.705, 18.267], [4.769, 3.354, 14.754], [8.403, 3.564, 16.379], [10.359, 2.373, 14.426], [9.743, 5.446, 18.568], [8.331, 6.711, 10.184], [2.14, 3.31, 14.793], [5.686, 5.467, 16.144], [4.606, 7.305, 15.117], [8.489, 2.22, 11.337], [9.083, 8.858, 18.843], [7.382, 6.737, 16.413], [6.163, 1.221, 14.667], [1.503, 9.984, 14.278], [5.306, 5.894, 13.074]]}, "run_times": ["melt and quench of 2 cells with the learned potential PET-MAD, 64 runs (158 atoms): 2,685 to 6,241 s each on 4 vCPUs (AMD EPYC, Intel Xeon).", "r²SCAN relaxation, 125 runs (158 atoms): 138 to 780 s each on 16 vCPUs (AMD EPYC, Intel Xeon).", "HSE06 single point, 4 runs (158 atoms): 514 to 1,085 s each on 16 vCPUs (AMD EPYC, Intel Xeon)."]}